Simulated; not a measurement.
{"property": "capture of carriers at a defect's level", "host": "rhombohedral LaAlO₃", "formula": "LaAlO3", "space_group": "R-3c", "defect": "Ni on a site of Al", "symbol": "Ni_Al", "level": "(0/-1)", "series": ["Capture at the levels of Ni_Al in rhombohedral LaAlO₃", "Capture at the (0/-1) level of Ni_Al in rhombohedral LaAlO₃, alone and with a neighbouring defect", "Capture at the (0/-1) level of defects on a site of Al in rhombohedral LaAlO₃", "Capture at the (0/-1) level of Ni on a cation's site, in several hosts"], "method": "Every value is calculated by DFT, and not measured, in our plane-wave PAW DFT code. Each is under its method's name: the screened hybrid HSE06; DD-r²SCAN, which is r²SCAN with a share of 1/ε∞ = 0.226 of unscreened exact exchange; the middle-range hybrid HISS; or plain r²SCAN, whose gap is too narrow. The cell has 160 sites, on r²SCAN's lattice, with one mean-value k-point and smooth cutoffs centred on 510 eV (HSE06 and HISS) and 540 eV (DD-r²SCAN and r²SCAN). Each charge's start came from a search of many sites, shapes and spins in r²SCAN and HSE06. HSE06 relaxed those starts. To find two states that a downhill path joins, one charge's structure is then given the other charge and relaxed. Each method relaxed both states at those spins, and followed each along the line through the minima, with closed shells kept unpolarised. Lower electronic states were searched for at both minima's structures, and not at the other points. The points take a looser SCF tolerance than the default, which moved a test's energy by under 0.2 meV. Where the carrier leaves its orbital on the defect, the difference of the two curves is extended as a straight line. Levels have Kumagai and Oba's correction (Phys. Rev. B 89, 195205), and count from that method's own band edges. The ions beyond the cell are added, as a second vibration that a point charge displaces, to the relaxation energies, Huang–Rhys factors, light, barriers and cross-sections. Cross-sections follow Alkauskas, Yan and Van de Walle (Phys. Rev. B 90, 075202), on each method's anharmonic curves. All take HSE06's electron–phonon coupling with the bands within 26 meV of the edge, uncorrected for the cell's charge, and a point charge's Sommerfeld factor at HSE06's harmonic mean mass. That analysis is by our own code. There is no spin–orbit coupling, dispersion term, vibrational entropy or narrowing of the gap by vibrations.", "lab_check": {"result": "This kind missed most of the marks that were set before it was compared with measurements. Only its levels passed. The figures are HSE06's, mostly for Si, Ge and GaN, and no gate oxide or silicon nitride was checked.", "levels": "Passed in HSE06 and DD-r²SCAN, and missed in the other two. 55 of 57 were found, and missed by 0.13 eV on average (10% of the gap), and by up to 0.67. DD-r²SCAN's missed by 0.13, HISS's by 0.18 and r²SCAN's by 0.28. Differences within a host missed by 0.14 eV, which is 90% of their mean size, though those over 0.2 eV had the right sign in 93% of pairs. The only three in oxides (Ga₂O₃ and ZnO) were all about 0.4 eV too shallow (34 to 71% of their depth). HSE06's gaps of GaN and AlN are 8% too narrow, and the other hybrids' 5 to 16% too wide. Oxides' gaps may be further off.", "relaxation_energies": "Missed. 20 were too large by 0.17 eV on average (53% of the measured mean), as an offset and not a factor, and the other hybrids' were larger still. In GaN about 0.07 eV of that comes from how the measured ones are defined. Changes within a host were good to 28%, and those over 0.1 eV had the right sign in 96% of pairs. Ten phonon energies were 37% too low, largely as they leave out the ions beyond the cell.", "light": "Missed. All 16 energies were too low, by 0.45 eV on average (17%; DD-r²SCAN's missed by 12% and HISS's by 11%) and by up to 1.3 in ZnO, though changes over 0.2 eV within a host all had the right sign. Ten widths in GaN were within 11% on average, but their order was unreliable.", "cross_sections": "Missed badly. 30 of 44 got a value. The 16 that release under three times their relaxation energy were off by a median factor of 10, and by up to 10⁵. The other 14 were off by a median factor of about 6,000, and by up to 10¹⁰ or more, nearly all too low, as were all 7 at attractive centres.", "barriers": "Missed. The cross-sections' own had a value for only 11, which missed by 0.02 eV on average, or as much as their size. Of the 16 classical barriers on the curves, 8 were under 0.1 eV, and the rest were 0.12 to 2.3 eV. So a high barrier or a small cross-section here doesn't show that the real capture is slow."}, "known_error": "A random sample, of 69 levels of 25 defects, was repeated in HSE06 in a cell about twice as large, at one k-point. In gaps over 2 eV the levels moved by 0.3% of the gap on average, the relaxation energies by 1.5% of their mean and the barriers by 5% of theirs. In narrower gaps those were 1.3%, 7% and 27%, the last mostly in a few cases. Cross-sections typically moved under twofold, but at worst by over 10⁵ (in Ge). By the later, fuller set of those repeats, about one in nine distances between the minima, and one in seven Huang–Rhys factors, moved by 10% or more. Searching 26 crossings in all coordinates changed their barriers by about 20% of their mean, and lowered 5 by over 0.1 eV. In a small cell, VASP's HSE06 repeated 172 sums of the two relaxation energies to 0.3% of their mean in the wider gaps, and to 0.5% in the narrower. In one more it ended in another electronic state, and was 55% higher. A barrier that rests on an extended curve is rough. Searching 47 defects again, with three times the random moves, found a state that was over 0.1 eV lower at 5 of their 154 stable charges (3%), all in oxides.", "definitions": "Q is the mass-weighted distance along the straight line from the higher charge's minimum (x = 0) to the lower's (x = 1). A charge's relaxation energy is its energy at the other's structure above its own minimum. Its phonon energy is from the cell's curvature along Q about that minimum, and its Huang–Rhys factor counts the phonons in its relaxation. A barrier on the curves is the least classical energy at which the two states meet, with the carrier at its band's edge. Tunnelling or a crossing off the line can make a real activation energy far lower, and a repulsive centre's field adds to it. Marcus's is (released − λ)²/4λ, for the mean relaxation energy λ, where the two are within twofold. A capture is inverted if it releases more than the final charge's relaxation energy. Light's energies are vertical ones, between the level and that band's edge. They're given where they lie in the gap and both charges keep the carrier on the defect, and don't show that it glows. A width is at half height, for a Gaussian. It takes one vibration along the line for all those in the cell, and so is narrower than they would give wherever soft and stiff ones both take part. A cross-section is for direct capture by many phonons alone, into one final structure, and is the coefficient over √(3kT/m), with the density-of-states mass. It leaves out capture through excited or hydrogen-like states, other vibrations, Auger capture and light, so a real one can be far larger. The carrier is taken to be in its band, though many oxides trap holes by themselves. A host's atom between the sites, with an empty site beside it, has sometimes just swung aside by about 1 Å, with its bonds whole. A small v is a vacancy.", "band_gap_eV": {"HSE06": 5.47, "DD-r²SCAN": 6.24, "HISS": 6.16, "r²SCAN": 4.39}, "level_above_valence_band_eV": {"HSE06": 1.53, "DD-r²SCAN": 1.73, "HISS": 1.81, "r²SCAN": 1.27}, "distance_between_the_minima_u½Å": {"HSE06": 2.35, "DD-r²SCAN": 2.07, "HISS": 2.21, "r²SCAN": 1.99}, "longest_move_of_an_atom_Å": {"HSE06": 0.14, "DD-r²SCAN": 0.13, "HISS": 0.14, "r²SCAN": 0.12}, "part_of_each_relaxation_energy_from_ions_beyond_the_cell_eV": 0.33, "states": [{"charge": 0, "net_spin_μB": 1, "structure_in_HSE06": "One Ni lies on a 6-fold site of Al, with 6 O at 1.89 to 2.02 Å.", "relaxation_energy_eV": {"HSE06": 1.16, "DD-r²SCAN": 1.16, "HISS": 1.31, "r²SCAN": 0.97}, "phonon_energy_meV": {"HSE06": 37, "DD-r²SCAN": 43, "HISS": 43, "r²SCAN": 39}, "Huang_Rhys_factor": {"HSE06": 27.0, "DD-r²SCAN": 24.0, "HISS": 27.0, "r²SCAN": 21.0}}, {"charge": -1, "net_spin_μB": 2, "structure_in_HSE06": "One Ni lies on a 6-fold site of Al, with 6 O at 2.01 Å.", "relaxation_energy_eV": {"HSE06": 1.31, "DD-r²SCAN": 1.36, "HISS": 1.46, "r²SCAN": 1.13}, "phonon_energy_meV": {"HSE06": 38, "DD-r²SCAN": 44, "HISS": 44, "r²SCAN": 41}, "Huang_Rhys_factor": {"HSE06": 30.0, "DD-r²SCAN": 27.0, "HISS": 30.0, "r²SCAN": 24.0}}], "electron_capture": {"reaction": "Ni_Al(0) + e⁻ → Ni_Al(-1)", "centre": "neutral", "energy_released_eV": {"HSE06": 3.93, "DD-r²SCAN": 4.51, "HISS": 4.35, "r²SCAN": 3.12}, "Marcus's_barrier_eV": {"HSE06": 1.46, "DD-r²SCAN": 2.11, "HISS": 1.58, "r²SCAN": 1.02}, "emitted_light_eV": {"HSE06": 2.62, "DD-r²SCAN": 3.16, "HISS": 2.88, "r²SCAN": 1.99}, "its_width_at_0_K_eV": {"HSE06": 0.6, "DD-r²SCAN": 0.64, "HISS": 0.66, "r²SCAN": 0.58}, "absorbed_light_that_frees_the_carrier_eV": {"HSE06": 5.1, "DD-r²SCAN": 5.67, "HISS": 5.66, "r²SCAN": 4.09}, "doubts_on_the_cross_section": "The coupling along the line is very weak, as it is where symmetry forbids it, so other vibrations, or a band just past the edge, may carry the capture. The coupling is that of one of several orbitals of nearly the same energy, so the carrier's own may differ.", "direct_multiphonon_cross_section_at_300_K_cm²": {"HSE06": "under 1e-24", "DD-r²SCAN": "under 1e-24", "HISS": "under 1e-24", "r²SCAN": 1e-24}, "in_HSE06": {"coupling_eV_per_u½Å": 0.002, "coupling_taken_at": "Ni_Al(-1)", "Sommerfeld_factor_at_300_K": 1.0}}, "hole_capture": {"reaction": "Ni_Al(-1) + h⁺ → Ni_Al(0)", "centre": "attractive", "energy_released_eV": {"HSE06": 1.53, "DD-r²SCAN": 1.73, "HISS": 1.81, "r²SCAN": 1.27}, "barrier_rests_on_an_extended_curve_in": "HSE06, DD-r²SCAN, HISS and r²SCAN", "barrier_on_the_curves_eV": {"HSE06": 0.04, "HISS": 0.06, "r²SCAN": 0.03}, "Marcus's_barrier_eV": {"HSE06": 0.02, "DD-r²SCAN": 0.04, "HISS": 0.03, "r²SCAN": 0.01}, "emitted_light_eV": {"HSE06": 0.37, "DD-r²SCAN": 0.57, "HISS": 0.5, "r²SCAN": 0.29}, "absorbed_light_that_frees_the_carrier_eV": {"HSE06": 2.85, "DD-r²SCAN": 3.09, "HISS": 3.28, "r²SCAN": 2.4}, "doubts_on_the_cross_section": "An attractive centre often captures much faster through its hydrogen-like states.", "direct_multiphonon_cross_section_at_300_K_cm²": {"HSE06": 3e-15, "DD-r²SCAN": 6.7e-16, "HISS": 1.4e-15, "r²SCAN": 2.9e-15}, "its_range_among_the_hybrids_in_decades": 0.7, "in_HSE06": {"coupling_eV_per_u½Å": 0.0068, "coupling_taken_at": "Ni_Al(0)", "Sommerfeld_factor_at_300_K": 7.6, "coefficient_at_300_K_cm³_per_s": 2.1e-08, "cross_section_cm²": {"150 K": 4.9e-15, "450 K": 2.3e-15}, "its_activation_energy_near_300_K_eV": -0.02}}, "agreement_between_methods": {"the_level_lies": {"in the gap's lower half": "HSE06, DD-r²SCAN, HISS and r²SCAN"}, "the_lower_barrier_on_the_curves_is": {"the hole's": "HSE06, DD-r²SCAN, HISS and r²SCAN"}, "the_electron's_capture_is": {"inverted": "HSE06, DD-r²SCAN, HISS and r²SCAN"}, "the_hole's_capture_is": {"inverted": "HSE06, DD-r²SCAN, HISS and r²SCAN"}, "range_of_λ_among_the_hybrids_as_percent_of_its_mean": 12}, "atoms_in_HSE06": {"orbital_that_takes_the_carrier": "By Löwdin's projections at x = 0.5 and one k-point, which can make like atoms differ, it has 47% on Ni1 (mostly d), 11% on O2 (mostly p), 11% on O1 (mostly p), 11% on O3 (mostly p) and 11% on O4 (mostly p), and 1% on the half of the atoms that is furthest from the defect.", "bonds_and_near_distances_that_change_most_Å_from_0_to_-1": ["O3–Ni1 1.889 → 2.011", "O4–Ni1 1.889 → 2.011", "O2–Ni1 1.889 → 2.011", "O1–Ni1 1.889 → 2.011", "O2–Al1 1.941 → 1.840", "O1–Al2 1.941 → 1.840"], "columns": "atom | place at x = 0, in Å from the defect's middle | move to x = 1, in Å | moments at x = 0 and 1, in μB | Bader charges likewise", "nearest_atoms": ["Ni1 | 0.00 0.00 0.00 | 0.00 0.00 0.00 | 0.87 1.69 | 1.51 1.31", "O1 | -0.20 1.50 1.12 | -0.03 0.13 0.03 | -0.01 0.04 | -1.39 -1.50", "O2 | 0.20 -1.50 -1.12 | 0.04 -0.13 -0.02 | -0.01 0.04 | -1.39 -1.50", "O3 | 1.45 -0.61 1.04 | 0.09 -0.01 0.10 | -0.01 0.04 | -1.39 -1.50", "O4 | -1.45 0.61 -1.04 | -0.09 0.00 -0.10 | -0.01 0.04 | -1.39 -1.50", "O5 | -1.29 -1.04 1.15 | 0.00 0.02 0.00 | 0.08 0.04 | -1.47 -1.50", "O6 | 1.29 1.04 -1.15 | 0.00 -0.02 0.00 | 0.08 0.04 | -1.47 -1.50", "La1 | 0.02 0.00 -3.26 | -0.02 0.00 0.03 | 0.00 0.00 | 2.20 2.19", "La2 | -0.02 0.00 3.26 | 0.02 0.00 -0.03 | 0.00 0.00 | 2.20 2.19", "La3 | 2.69 1.55 1.07 | -0.02 -0.01 0.01 | 0.00 0.00 | 2.20 2.19", "La4 | -2.69 -1.55 -1.07 | 0.02 0.01 -0.01 | 0.00 0.00 | 2.20 2.19", "La5 | -2.69 1.53 1.09 | 0.03 0.01 -0.02 | 0.00 0.00 | 2.19 2.19", "La6 | 2.69 -1.53 -1.09 | -0.03 -0.01 0.02 | 0.00 0.00 | 2.20 2.19", "Al1 | -0.01 -3.11 -2.19 | 0.01 -0.01 -0.01 | 0.00 0.01 | 2.59 2.59", "Al2 | 0.01 3.11 2.19 | -0.01 0.01 0.01 | 0.00 0.01 | 2.59 2.59"]}, "curves_in_HSE06": {"columns": "x | Q in u½Å | the cell's energy in eV above its own minimum, of Ni_Al(0) | of Ni_Al(-1). Brackets mark a point that the curve leaves out, as one charge's electrons are changing their state there or before it, and a dash one that wasn't obtained.", "points": ["-1.56 | -3.68 | 2.621 | (6.524)", "-1.17 | -2.76 | 1.417 | 4.881", "-0.79 | -1.85 | 0.614 | 3.241", "-0.39 | -0.93 | 0.149 | 1.944", "0.00 | 0.00 | 0.000 | 0.986", "0.25 | 0.59 | 0.057 | 0.551", "0.50 | 1.18 | 0.221 | 0.243", "0.75 | 1.77 | 0.487 | 0.061", "1.00 | 2.35 | 0.837 | 0.000", "1.38 | 3.25 | (1.331) | 0.139", "1.79 | 4.21 | – | 0.601", "2.20 | 5.18 | – | 1.403", "2.63 | 6.20 | – | 2.607"]}, "host_crystal": {"primitive_cell_Å": ["-2.6844 1.5498 4.3704", "-2.6844 -1.5498 -4.3704", "0.0000 -3.0997 4.3704"], "supercell_matrix": [[-1, 1, -1], [-1, 1, 3], [3, 1, -1]], "nearest_image_Å": 13.1, "means_over_directions_in_r²SCAN": {"optical_permittivity": 4.42, "static_permittivity": 27.1, "mean_longitudinal_optical_phonon_meV": 78}, "masses_of_one_band_and_valley_in_HSE06": {"electron": {"density_of_states": 0.57, "harmonic_mean": 0.56}, "hole": {"density_of_states": 2.6, "harmonic_mean": 1.6}}}, "run_times": ["HSE06 relaxation and search for lower electronic states in our DFT code, 3 runs (160 atoms): 31 to 57 s each on one H100.", "HSE06 in our DFT code: both charges' relaxations, the points of both curves, and the searches for lower electronic states (160 atoms): 303 s on one H100.", "HSE06 relaxation of the perfect supercell, and band edges in the primitive cell, in our DFT code (160 atoms): 13 s on one H100.", "HSE06 electron–phonon couplings with the band edges in our DFT code (160 atoms): 199 s on one H100.", "DD-r²SCAN in our DFT code: both charges' relaxations, the points of both curves, and the searches for lower electronic states (160 atoms): 485 s on one H100.", "DD-r²SCAN relaxation of the perfect supercell, and band edges in the primitive cell, in our DFT code (160 atoms): 14 s on one H100.", "HISS in our DFT code: both charges' relaxations, the points of both curves, and the searches for lower electronic states (160 atoms): 447 s on one H100.", "HISS relaxation of the perfect supercell, and band edges in the primitive cell, in our DFT code (160 atoms): 25 s on one H100.", "r²SCAN in our DFT code: both charges' relaxations, the points of both curves, and the searches for lower electronic states (160 atoms): 1,369 s on 32 vCPUs (AMD EPYC 9755).", "r²SCAN relaxation of the perfect supercell, and band edges in the primitive cell, in our DFT code (160 atoms): 40 s on 32 vCPUs (Intel Xeon)."]}